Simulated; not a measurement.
{"formula": "Na3Mg2PaTe6", "space_group": "C2/m", "property": "effective masses", "method": {"name": "r²SCAN+rVV10 without spin–orbit coupling or phonons, as the bare bands' conductivity masses, averaged over each edge's carriers at 300 K", "program": "The DFT code and BoltzTraP2 26.3.1"}, "notes": ["A carrier's mass is the harmonic mean over directions.", "The distance to the next band is the least at one k-point, among the states within 0.1 eV of the edge.", "A density-of-states mass gives the effective density of states at 300 K, and can lie under the conductivity mass where a band isn't parabolic.", "Values are capped at 50 mₑ. A heavier mass is only rough, and the interpolation's noise can make it far too light.", "In reality an actinide's 5f bands are much changed by spin–orbit coupling and by correlation, which are left out, so the figures for any edge that is made of them are only a rough guide.", "Coordinates of k are in the reciprocal axes of the conventional cell.", "The remaining notes are on the crystal's structure and ground state.", "Few compounds of Pa have been made, so a missing competing phase is likelier than usual.", "The gap in r²SCAN+rVV10 is typically 20 to 30% too narrow, by our tests.", "With spin–orbit coupling a gap in r²SCAN+rVV10 is usually too narrow, so it needn't be nearer the real one than the gap without."], "caution": "Some of these results are doubtful; see the notes after them.", "values": {"electron_mass_mₑ": "over 50", "electron_masses_by_direction_mₑ": {"at 14° from a": "over 50", "along b": "over 50", "at 14° from the normal to the ab plane": "over 50"}, "electron_density_of_states_mass_mₑ": 26, "effective_density_of_conduction_states_at_300_K_per_cm3": 3.3e+21, "conduction_bottom_at": "zone-boundary point k = (0, 1, 0.5)", "distance_to_the_next_conduction_band_eV": 0.12, "hole_mass_mₑ": 0.89, "hole_masses_by_direction_mₑ": {"along b": 0.57, "at 9° from a": 0.81, "at 9° from the normal to the ab plane": 2.7}, "hole_density_of_states_mass_mₑ": 1.9, "effective_density_of_valence_states_at_300_K_per_cm3": 6.8e+19, "valence_top_at": "near k = (0.32, 1, −0.33)", "distance_to_the_next_valence_band_eV": 0.08}, "structure": {"cell": {"a": 7.423, "b": 12.849, "c": 7.829, "beta": 108.43}, "sites": [["Na", "2a", 0, 0, 0], ["Na", "4g", 0, 0.3351, 0], ["Mg", "4h", 0, 0.167, 0.5], ["Pa", "2d", 0, 0.5, 0.5], ["Te", "4i", 0.2397, 0, 0.7266], ["Te", "8j", 0.2435, 0.3322, 0.7281]], "relaxed_in": "r²SCAN+rVV10", "starting_structure": "a calculated one from the Alexandria database"}, "ground_state": {"method": "r²SCAN+rVV10", "program": "dft", "energy_above_hull_meV_per_atom": 0, "magnetic_order": "none"}, "notes_on_the_results": {"notes": ["The conduction band comes within 0.02 eV of its bottom at a point near k = (0.32, 1, −0.33) too.", "Electrons, whose edge lies at the zone-boundary point k = (0, 1, 0.5): 190 mₑ at 14° from a, 200 along b and 360 at 14° from the normal to the ab plane, with a harmonic mean of 230. Their band comes within 0.02 eV of that edge at a point near k = (0.32, 1, −0.33), where the gap counts as direct. Their density-of-states mass, with all bands and valleys, is 25.7 mₑ. At the edge's own wavevector, the next band lies 0.21 eV higher. Among the states within 0.1 eV of the edge, that vertical distance falls to about 0.12 eV.", "HSE06 puts a band edge in another valley, so the masses may differ from these."], "on_the_method": {"known_error": "We have no test on bands as narrow as its electrons', whose masses depend strongly on the functional, and whose real carriers often hop as small polarons."}}, "run_times": {"this_property": ["r²SCAN+rVV10 single point with band energies, 5 runs (12 atoms, 3×3×3 k-mesh): from 11 s (bands at 53 k-points) to 35 s (bands at 320 k-points) on 16 vCPUs (Intel Xeon), summing to 2.3 min.", "r²SCAN+rVV10 single point with band energies (12 atoms, 3×3×3 k-mesh, bands at 1 k-point): 18 s on 4 vCPUs (Intel Xeon).", "BoltzTraP2, band interpolation and Boltzmann transport (12 atoms, 12 bands, 550 irreducible k-points): 8 s on 4 vCPUs (AMD EPYC).", "Together these used 38 vCPU-minutes."]}}